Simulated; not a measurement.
{"material": "amorphous SiO₂/largely crystalline HfO₂ with an oxide layer of 75% Nb and 25% Mg", "family": "dipole layers between amorphous silica and largely crystalline hafnia", "design": {"dopant": "Mg", "codopant": "Nb", "share": 75}, "added_cations_1e14_per_cm2": {"Mg": 1.81, "Nb": 5.44}, "method": "Learned potentials made this structure. NEP89 quenched the two films, and PET-MAD relaxed them, and then, with every mass set to 25 u, melted the middle of the stack at 5000 K, held it at 3200 K for 4.5 ps, cooled it to 1400 K in 9 ps and then to 100 K, and relaxed it. r²SCAN at 500 eV (PAW, Γ point, dipole correction) then relaxed it for up to 12 steps, towards 0.12 eV/Å. Atoms tagged 0 stayed where the potentials put them, and those tagged 2 moved as one body. The undoped stacks' and crystalline oxides' values were calculated beforehand in the DFT code, with the same PAW files. A threshold shift is the vacuum step of a blank, which is the same stack with a layer of HfO₂, less this stack's.", "check_against_measurements": "This method missed its check: for six elements, differences between mean shifts were 0.32 V off, where 0.25 was allowed and predicting no change gives 0.44. That supports a large change's direction, and not its size. The other quantities are unchecked. No measured shift was compared for Nb.", "limits": "There is no silicon channel, gate metal or fixed charge, and the layer was put at the interface by hand. The potentials have no explicit long-range electrostatics. PET-MAD's energies favour large dipoles more than r²SCAN's do, so it probably exaggerates differences between layers. The slab's free faces can set its gap. The melt's height is fixed by an assumed volume for each oxide, which the added thickness mostly repeats.", "note": "This is one small glass. Its step scatters from glass to glass by 0.6 to 1.2 V, depending on the layer, so only the mean of many is a prediction. A state's shares are as the DFT code divides it among the atoms, and another division would give other shares.", "zero_of_the_shifts": "The blank only adds HfO₂ to HfO₂, which should shift nothing, yet its vacuum step lies 0.26 ± 0.05 V from that of the stack with no layer, for an unknown cause. So the zero of these shifts is unsure by about that much, and those from the blank were mostly more negative than the measured ones. This layer's mean shift is negative from the blank and positive from the stack with no layer, so the calculation doesn't show which way it moves a threshold.", "threshold_shift_of_all_cells_V": {"mean": -0.23, "standard_error": 0.07, "cells": 128, "mean_from_the_stack_with_no_layer": 0.035}, "r2SCAN": {"vacuum_step_hafnia_less_silica_eV": -1.36, "slab_gap_eV": 3.53, "highest_filled_state_shares": {"O": 0.95, "Si": 0.0, "Hf": 0.04, "Nb": 0.01, "Mg": 0.0}, "lowest_empty_state_shares": {"O": 0.31, "Si": 0.0, "Hf": 0.06, "Nb": 0.62, "Mg": 0.01}, "threshold_shift_V": 0.009, "largest_force_left_eV_per_angstrom": 0.141, "dopants": {"Mg": {"effective_coordination_number": 4.35, "oxygen_bond_angstrom": 2.006, "share_of_its_oxygens_on_Si": 0.33, "share_of_its_oxygens_on_Hf": 0.33}, "Nb": {"effective_coordination_number": 4.46, "oxygen_bond_angstrom": 1.923, "share_of_its_oxygens_on_Si": 0.26, "share_of_its_oxygens_on_Hf": 0.59}}, "Si_O_Si_bridges": 44, "oxygens_on_one_Si": 8, "O_O_bonds": 0}, "structure_from_the_learned_potentials": {"cell_angstrom": [10.5, 10.5, 29.0], "elements": "O O O O Si O O Si O Si O Si O O O O O Si Si O O Si Si Si O Si O O O Si O O O Si Si O O O Si O Si O O Si O Si O O Si O O O O O Si O O O O O O Si O Si Si O O O Si O O Si O O Hf O O O O O Hf O Hf Hf O O O Hf Hf O Hf Hf O O Hf Hf O O O O O O O O O Hf O O Hf Hf O O O O O O O Hf O O O Hf Hf Hf O Hf Hf O O O Hf O O O Hf O O O Hf O Hf O Hf O O Nb O Nb O O O Mg O Nb O O O Nb O Mg O Nb O O O Nb O O O", "tags": "1110101011001110101010100111111101010000011100000000000110011100111100011122121222121121222221111111221212212122121121211121112222122112211121221111111111111111111111111", "positions_angstrom": [[3.511, 5.415, 11.381], [8.225, 8.466, 9.594], [9.707, 2.453, 12.066], [5.884, 2.443, 5.424], [9.771, 1.6, 10.652], [0.564, 1.267, 5.34], [7.246, 2.103, 12.905], [8.22, 1.629, 8.225], [8.424, 5.997, 9.463], [4.534, 4.716, 10.279], [4.979, 0.571, 7.19], [3.121, 4.092, 7.607], [9.127, 0.855, 17.725], [0.341, 9.194, 9.469], [4.644, 7.518, 13.773], [8.508, 2.124, 5.185], [9.328, 0.072, 10.948], [9.2, 8.319, 5.802], [1.611, 8.434, 8.894], [8.0, 7.351, 5.196], [5.492, 0.753, 9.852], [5.835, 0.018, 8.443], [9.514, 9.062, 10.403], [1.862, 1.843, 8.702], [3.276, 1.653, 5.556], [4.316, 8.15, 8.808], [8.56, 2.116, 9.698], [3.545, 4.839, 8.982], [7.918, 4.115, 11.259], [2.978, 6.883, 10.937], [5.956, 5.459, 10.11], [1.841, 7.052, 9.776], [7.012, 6.582, 7.473], [7.473, 5.572, 10.74], [3.934, 6.487, 6.094], [3.065, 9.18, 8.979], [9.583, 1.3, 7.421], [5.411, 6.386, 5.4], [4.66, 1.943, 6.374], [0.157, 7.94, 5.152], [6.974, 6.236, 5.872], [3.441, 9.819, 13.562], [3.165, 1.803, 9.589], [8.32, 3.259, 12.548], [1.915, 0.639, 7.61], [9.534, 1.0, 5.818], [1.792, 3.168, 7.739], [2.84, 7.321, 5.235], [8.152, 7.243, 8.433], [7.395, 0.229, 8.036], [2.162, 9.77, 5.349], [4.149, 7.168, 7.536], [7.429, 4.682, 5.553], [3.195, 5.057, 6.319], [1.643, 8.293, 5.732], [5.115, 1.164, 14.374], [4.364, 7.52, 10.312], [9.048, 9.944, 5.551], [7.467, 2.858, 7.466], [7.503, 6.54, 12.021], [4.952, 3.232, 10.723], [4.411, 1.727, 10.58], [4.41, 3.12, 7.464], [1.981, 0.748, 5.965], [3.708, 0.901, 13.585], [0.65, 1.77, 9.808], [5.684, 8.933, 8.566], [2.469, 1.689, 14.301], [7.337, 3.072, 5.858], [9.196, 7.953, 7.405], [1.437, 8.235, 7.329], [3.232, 8.236, 13.606], [1.145, 5.859, 19.965], [2.247, 9.475, 18.529], [2.214, 0.464, 23.42], [0.461, 6.863, 23.844], [6.986, 7.211, 14.505], [2.217, 9.711, 21.835], [7.267, 0.382, 19.352], [5.715, 9.718, 21.832], [9.213, 0.466, 23.418], [5.714, 7.191, 22.033], [2.148, 7.535, 19.401], [5.714, 0.468, 23.416], [3.687, 5.778, 19.365], [3.856, 3.367, 20.241], [5.714, 1.941, 22.026], [9.272, 9.734, 19.634], [7.465, 8.305, 22.316], [7.465, 4.423, 23.789], [5.714, 5.718, 23.42], [0.466, 3.051, 22.318], [3.965, 4.422, 23.792], [6.9, 9.622, 15.655], [5.382, 4.757, 19.81], [9.023, 9.882, 16.176], [7.471, 3.219, 20.19], [6.188, 8.307, 17.861], [9.08, 3.381, 18.202], [6.74, 9.778, 12.863], [0.464, 4.421, 23.789], [9.215, 7.186, 22.023], [0.498, 9.973, 16.013], [7.467, 6.865, 23.842], [7.558, 8.481, 20.21], [7.465, 3.055, 22.315], [2.214, 7.184, 22.029], [1.676, 3.955, 17.913], [3.963, 8.303, 22.319], [9.093, 4.635, 19.784], [7.464, 9.673, 23.79], [0.463, 9.67, 23.786], [0.778, 2.134, 16.23], [2.214, 1.934, 22.028], [5.732, 3.542, 18.26], [8.946, 8.704, 17.867], [3.962, 6.864, 23.848], [7.452, 2.13, 18.358], [9.215, 1.937, 22.028], [9.313, 8.397, 14.635], [0.415, 3.333, 20.127], [0.234, 2.144, 18.285], [3.964, 3.054, 22.317], [2.148, 8.952, 16.541], [7.128, 5.688, 19.422], [2.532, 0.31, 19.872], [2.214, 5.714, 23.421], [5.714, 4.469, 21.834], [3.964, 1.614, 23.844], [3.966, 9.672, 23.793], [5.765, 3.996, 16.37], [7.463, 1.615, 23.841], [9.212, 9.714, 21.832], [1.928, 8.01, 14.586], [5.756, 9.465, 19.649], [9.215, 4.464, 21.831], [0.464, 1.612, 23.847], [0.291, 0.661, 19.72], [7.921, 6.914, 17.986], [3.964, 8.382, 20.206], [9.214, 5.717, 23.415], [2.447, 7.738, 12.218], [0.465, 8.3, 22.315], [2.216, 4.463, 21.836], [6.038, 6.028, 16.635], [5.801, 7.94, 15.948], [4.085, 8.405, 16.126], [6.936, 0.589, 14.048], [2.289, 1.692, 18.41], [0.575, 10.076, 13.205], [3.949, 3.41, 16.039], [0.457, 1.049, 14.493], [10.294, 6.284, 13.658], [2.663, 2.046, 16.424], [8.352, 4.268, 13.852], [8.806, 0.761, 14.701], [9.497, 6.238, 18.836], [2.2, 4.404, 19.596], [4.46, 0.483, 19.647], [6.307, 7.836, 12.745], [0.402, 8.483, 20.195], [0.21, 8.332, 13.382], [1.831, 7.276, 17.509], [6.97, 2.464, 16.377], [3.219, 0.343, 16.421], [8.624, 6.132, 14.367], [8.672, 6.09, 16.212], [3.934, 1.264, 12.027], [9.896, 8.123, 11.669]]}, "structure_after_r2SCAN": {"cell_angstrom": [10.5, 10.5, 29.0], "elements": "O O O O Si O O Si O Si O Si O O O O O Si Si O O Si Si Si O Si O O O Si O O O Si Si O O O Si O Si O O Si O Si O O Si O O O O O Si O O O O O O Si O Si Si O O O Si O O Si O O Hf O O O O O Hf O Hf Hf O O O Hf Hf O Hf Hf O O Hf Hf O O O O O O O O O Hf O O Hf Hf O O O O O O O Hf O O O Hf Hf Hf O Hf Hf O O O Hf O O O Hf O O O Hf O Hf O Hf O O Nb O Nb O O O Mg O Nb O O O Nb O Mg O Nb O O O Nb O O O", "tags": "1110101011001110101010100111111101010000011100000000000110011100111100011122121222121121222221111111221212212122121121211121112222122112211121221111111111111111111111111", "positions_angstrom": [[3.42, 5.33, 11.331], [8.215, 8.448, 9.599], [9.749, 2.406, 12.023], [5.884, 2.443, 5.424], [9.788, 1.54, 10.634], [0.564, 1.267, 5.34], [7.354, 1.891, 12.928], [8.22, 1.629, 8.225], [8.416, 5.963, 9.449], [4.54, 4.701, 10.294], [4.979, 0.571, 7.19], [3.121, 4.092, 7.607], [9.244, 0.232, 17.663], [0.334, 9.214, 9.414], [4.646, 7.198, 13.232], [8.508, 2.124, 5.185], [9.354, 0.016, 10.97], [9.2, 8.319, 5.802], [1.604, 8.424, 8.884], [8.0, 7.351, 5.196], [5.495, 0.752, 9.847], [5.835, 0.018, 8.443], [9.536, 9.029, 10.372], [1.862, 1.843, 8.702], [3.276, 1.653, 5.556], [4.3, 8.144, 8.803], [8.563, 2.061, 9.706], [3.605, 4.844, 8.956], [7.868, 3.984, 11.244], [2.92, 6.789, 10.847], [5.965, 5.472, 10.231], [1.795, 6.993, 9.679], [7.012, 6.582, 7.473], [7.524, 5.478, 10.749], [3.934, 6.487, 6.094], [3.051, 9.172, 9.003], [9.583, 1.3, 7.421], [5.411, 6.386, 5.4], [4.66, 1.943, 6.374], [0.157, 7.94, 5.152], [6.974, 6.236, 5.872], [3.554, 9.606, 13.396], [3.151, 1.8, 9.614], [8.333, 3.109, 12.509], [1.915, 0.639, 7.61], [9.534, 1.0, 5.818], [1.792, 3.168, 7.739], [2.84, 7.321, 5.235], [8.152, 7.243, 8.433], [7.395, 0.229, 8.036], [2.162, 9.77, 5.349], [4.149, 7.168, 7.536], [7.429, 4.682, 5.553], [3.195, 5.057, 6.319], [1.643, 8.293, 5.732], [5.248, 0.839, 14.344], [4.308, 7.434, 10.257], [9.048, 9.944, 5.551], [7.467, 2.858, 7.466], [7.712, 6.403, 12.062], [4.961, 3.215, 10.719], [4.414, 1.712, 10.586], [4.41, 3.12, 7.464], [1.981, 0.748, 5.965], [3.844, 0.672, 13.552], [0.648, 1.735, 9.784], [5.669, 8.935, 8.588], [2.596, 1.384, 14.346], [7.337, 3.072, 5.858], [9.196, 7.953, 7.405], [1.437, 8.235, 7.329], [3.331, 8.021, 13.421], [1.482, 5.201, 19.653], [2.38, 8.994, 18.488], [2.404, -0.18, 23.271], [0.652, 6.219, 23.695], [7.009, 6.958, 14.455], [2.408, 9.067, 21.687], [7.35, -0.206, 19.2], [5.905, 9.074, 21.683], [9.403, -0.179, 23.269], [5.905, 6.547, 21.884], [2.41, 6.94, 19.213], [5.904, -0.176, 23.268], [4.006, 5.123, 19.272], [4.118, 2.71, 20.102], [5.904, 1.297, 21.878], [9.476, 9.041, 19.518], [7.655, 7.661, 22.167], [7.655, 3.778, 23.64], [5.904, 5.073, 23.272], [0.656, 2.406, 22.169], [4.156, 3.778, 23.644], [7.095, 9.288, 15.778], [5.661, 4.087, 19.652], [9.236, 9.361, 16.076], [7.589, 2.591, 20.03], [6.328, 7.722, 17.849], [9.18, 2.742, 18.05], [6.96, 9.564, 13.012], [0.654, 3.776, 23.64], [9.405, 6.542, 21.874], [0.723, 9.56, 16.023], [7.658, 6.221, 23.694], [7.761, 7.874, 20.079], [7.655, 2.411, 22.166], [2.404, 6.539, 21.881], [2.44, 3.586, 17.524], [4.153, 7.659, 22.171], [9.247, 4.009, 19.619], [7.655, 9.029, 23.642], [0.653, 9.026, 23.638], [0.946, 1.762, 16.274], [2.404, 1.29, 21.88], [5.971, 2.97, 18.002], [9.124, 8.102, 17.716], [4.152, 6.219, 23.699], [7.547, 1.5, 18.174], [9.406, 1.292, 21.88], [9.432, 8.057, 14.45], [0.565, 2.784, 19.897], [0.292, 1.468, 18.22], [4.154, 2.41, 22.169], [2.46, 8.641, 16.464], [7.371, 5.099, 19.342], [2.666, -0.147, 19.813], [2.404, 5.07, 23.273], [5.904, 3.825, 21.685], [4.154, 0.97, 23.695], [4.156, 9.028, 23.644], [6.077, 3.506, 16.112], [7.653, 0.971, 23.693], [9.402, 9.07, 21.684], [2.098, 7.767, 14.479], [5.914, 8.892, 19.571], [9.405, 3.819, 21.683], [0.654, 0.968, 23.698], [0.411, 0.029, 19.665], [8.116, 6.31, 17.843], [4.177, 7.72, 20.064], [9.404, 5.072, 23.266], [2.328, 7.664, 12.088], [0.655, 7.656, 22.166], [2.407, 3.818, 21.688], [6.407, 5.487, 16.559], [6.062, 7.637, 15.956], [4.366, 8.188, 15.777], [7.139, 0.422, 14.149], [2.358, 1.414, 18.54], [0.672, 9.835, 13.184], [4.275, 3.016, 15.733], [0.623, 0.705, 14.577], [10.411, 6.021, 13.376], [2.866, 1.856, 16.392], [8.342, 4.079, 13.825], [9.031, 0.388, 14.732], [9.721, 5.52, 18.56], [2.515, 3.71, 19.342], [4.583, -0.122, 19.588], [6.41, 7.694, 12.69], [0.564, 7.798, 20.029], [0.393, 8.077, 13.206], [2.345, 6.846, 17.29], [7.142, 1.808, 16.121], [3.4, 0.122, 16.548], [8.765, 5.959, 14.166], [8.934, 5.835, 15.982], [3.99, 1.22, 12.039], [9.984, 8.008, 11.539]]}, "run_times": ["melt and quench of 2 cells with the learned potential PET-MAD, 64 runs (169 atoms): 3,470 to 7,090 s each on 4 vCPUs (AMD EPYC, Intel Xeon).", "r²SCAN relaxation, 128 runs (169 atoms): 114 to 1,054 s each on 16 vCPUs (AMD EPYC, Intel Xeon).", "HSE06 single point, 4 runs (169 atoms): 475 to 845 s each on 16 vCPUs (AMD EPYC, Intel Xeon)."]}